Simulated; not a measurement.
{"formula": "MgSn", "space_group": "R-3m", "property": "orbital make-up of the electronic states", "method": {"name": "r²SCAN, with Löwdin's projections of the states", "program": "our DFT code", "known_error": "In our tests on 61 crystals, our DFT code and VASP agreed within 0.05 eV on a centre and 1 point on a share nine times in ten, but another choice of orbitals often changes a share by 10 to 60% of itself, and typically moves a centre by 0.1 eV, or by 0.3 for an early metal's d and 0.7 for a metal's p."}, "notes": ["Our DFT code projects the states on free atoms' orbitals, made orthogonal by Löwdin's method, and our own script averages over energy, so counts and shares are approximate.", "A shell's centre is the mean energy of the middle 80% of its filled states, over all its element's atoms, and its marks are the means around their 10% and 90% points. Its count includes its share of the bonds, so a formally empty shell has one too.", "Energies are from the Fermi level, and states are counted down to −17 eV. A shell may have gaps between its marks, so its centre is a mean and needn't be a level. Weight in a distant band can pull a mark far out, and the centre too.", "Densities of states are of both spins, and are converged to about 5%, except beside narrow peaks and in dips. Those at the Fermi level are averaged over about 0.1 eV, so beside a steep edge they take in its tail.", "The rest of the states lies in shells that aren't named, such as most elements' outer s, or in no orbital, as between the atoms. Most metals' empty p shells aren't projected on, so their neighbours' counts and shares take in part of that weight.", "These states are calculated without spin–orbit coupling, which would split Sn 5p.", "The remaining notes are on the crystal's structure and ground state.", "r²SCAN puts grey tin, the reference for Sn, about 0.1 eV per atom too far below white tin, the metal (against the real difference in Mehl et al., arXiv:2010.07168). So a metal's formation energy can be about 0.1 eV too high for each Sn atom, as our fit to measured intermetallics also finds, with a wide scatter. That changes its energy above the hull only where elemental Sn is a competing phase."], "values": {"filled_shells": {"Sn 5s": {"electrons_per_atom": 1.8, "centre_eV": -7.23, "lower_mark_eV": -9.6, "upper_mark_eV": -2.7}, "Sn 5p": {"electrons_per_atom": 3.4, "centre_eV": -2.72, "lower_mark_eV": -6.3, "upper_mark_eV": -0.7}}, "states_at_the_fermi_level_per_eV_per_atom": 0.26, "mean_states_per_eV_per_atom_in_ranges_from_the_fermi_level": {"−1.5 to 0 eV": 0.36, "−0.3 to 0 eV": 0.26, "0 to 0.3 eV": 0.29, "0 to 1.5 eV": 0.37}, "shares_at_the_fermi_level_percent": {"Sn 5p": 70, "Sn 5s": 12, "the rest": 19}, "states_at_the_fermi_level_per_eV_per_atom_of_its_element": {"Sn 5s": 0.061, "Sn 5p": 0.37}}, "structure": {"cell": {"a": 3.527, "c": 13.363}, "sites": [["Mg", "3a", 0, 0, 0], ["Sn", "3b", 0, 0, 0.5]], "relaxed_in": "r²SCAN", "starting_structure": "a calculated one from the Alexandria database"}, "ground_state": {"method": "r²SCAN", "program": "our DFT code", "energy_above_hull_meV_per_atom": 104, "magnetic_order": "none"}, "notes_on_the_results": {"notes": ["Within 1.5 eV of the Fermi level the density of states, per eV and atom and averaged over about 0.1 eV, is highest (0.55) at the upper end of that range. Within 1.5 eV of the Fermi level it is lowest (0.25) at −0.35 eV."]}, "run_times": {"this_property": ["Our DFT code, r²SCAN single point with density of states (2 atoms, 12×12×12 k-mesh, 22×22×22 k-mesh for the density of states): 18 s on 4 vCPUs (AMD EPYC)."]}}